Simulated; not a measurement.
{"material": "amorphous Zr₃₉Al₃₄Ti₂₇ oxide", "family": "amorphous high-κ oxides", "design": {"base": "Zr", "second": "Al", "second_percent": 34, "third": "Ti", "third_percent": 27, "fourth": null, "fourth_percent": 0, "nitrogen": 0}, "nominal_atomic_percent": {"Al": 12.01, "O": 64.66, "Ti": 9.54, "Zr": 13.78}, "method": "One cell of this glass, which learned potentials quenched from the melt and DFT then relaxed. One cell's values scatter about the glass's. Springs kept the hot anions from pairing. So fast a quench leaves more disorder than a real glass has, and the composition may really crystallise or unmix. VASP then calculated the cells in r²SCAN+rVV10 at one k-point, without spin. A cell counts as relaxed if no force is over 0.15 eV/Å. A learned potential proposes how the ions follow a strain or a field, and directions in which it slides are pinned. That can leave one cell's modulus a fifth too high. The moduli are Voigt's averages, an upper bound. Neighbours are counted within 1.32 times the cation's usual distance to its three nearest anions, and their means are over the cations. The mean bond length averages each kind of bond's median. The formation energy is from the elements' crystals and molecules, whose runs had their own cutoff and k-meshes, with no correction. The electrons' responses are plain r²SCAN's. The spectrum is of independent electrons on a finer mesh, with the empty bands raised by HSE06's shift. Tauc's line is fitted where α is 30,000 to 200,000 per cm, and no gap is given where it ends well below the cells' lowest transitions. The index is at 633 nm, from ε∞ in a finite field, with that spectrum's dispersion.", "check_against_measurements": {"summary": "Against measurements on dense films and bulk glasses of oxides and oxynitrides, this method's mean error, and its root-mean-square error in a change, were: density 1% low and 5% (45 cases); Young's modulus 18% low and 21% (29 cases); index 1% high and 3% (34 cases); dielectric constant κ 3% low and 37% (76 cases); Tauc gap 13% low and 23% (31 cases, and 1 with no value). Over amorphous materials of all sorts, they were 1% high and 2% for 50 bond lengths, and 1% high and 13% for 53 coordination numbers. No formation energy or thermal conductivity was compared.", "properties": {"density": {"bar": "met", "least_change_taken_as_resolved": "12%"}, "Young's modulus": {"bar": "missed, with an error in a change of 21% (23% among films), against a bar of 11% and 64% for predicting no change", "least_change_taken_as_resolved": "26%"}, "refractive index": {"bar": "missed, with an error in a change of 4.1% among films, against a bar of 3.5% and 19% for predicting no change", "least_change_taken_as_resolved": "7%"}, "dielectric constant κ": {"bar": "missed, with an error in a change of 37% (45% among films), against a bar of 15% and 90% for predicting no change", "least_change_taken_as_resolved": "57%"}, "Tauc gap": {"bar": "missed, with an error in a change of 23%, against a bar of 9% and 39% for predicting no change", "least_change_taken_as_resolved": "26%"}, "mean bond length": {"bar": "missed, with an error in a change of 2.7% among films, against a bar of 2% and 22% for predicting no change", "least_change_taken_as_resolved": "4%"}, "mean coordination number": {"bar": "missed, with an error in a change of 13% (15% among films), against a bar of 10% and 69% for predicting no change", "least_change_taken_as_resolved": "17%"}}}, "known_limit": "In the comparison with measurements, five of nine films with much La or Zr had a calculated κ of 1.6 to 1.8 times the measured one, though two of LaLuO₃ had a third too little. So a rise in κ that comes from adding either may not be real.", "atoms_in_the_cell": {"Al": 12, "O": 66, "Ti": 10, "Zr": 14}, "density_g_per_cm3": 4.419, "youngs_modulus_gpa": 125.712, "mean_coordination": 5.667, "mean_bond_length_angstrom": 1.994, "formation_energy_ev_per_atom": -3.404, "static_dielectric_constant": 18.953, "refractive_index": 2.111, "tauc_gap_ev": 4.342, "bulk_modulus_gpa": 115.092, "shear_modulus_gpa": 47.692, "electronic_dielectric_constant": 4.284, "hse06_gap_between_levels_at_gamma_ev": 3.956, "failures": [], "structure_from_the_learned_potential": {"cubic_cell_side_angstrom": 10.571, "positions_angstrom": {"Al": [[3.492, 1.859, 2.112], [5.862, 8.825, 5.378], [0.275, 0.639, 7.292], [3.913, 10.018, 3.841], [8.126, 1.838, 7.222], [2.199, 3.108, 7.311], [6.288, 2.343, 1.353], [6.113, 10.188, 7.742], [2.144, 4.568, 9.876], [7.339, 3.939, 9.165], [10.292, 3.754, 8.087], [7.221, 5.928, 5.826]], "O": [[7.371, 0.797, 8.412], [6.605, 7.266, 4.851], [7.287, 9.636, 6.286], [2.299, 2.343, 3.312], [8.665, 5.029, 5.274], [0.976, 7.334, 0.05], [2.609, 7.155, 2.379], [5.167, 6.323, 2.834], [5.771, 8.704, 1.778], [6.0, 0.76, 0.553], [1.443, 4.067, 1.047], [3.629, 6.424, 6.167], [0.582, 5.179, 3.172], [5.884, 3.842, 8.243], [6.725, 8.962, 9.037], [4.146, 8.328, 4.355], [6.847, 6.444, 7.518], [5.706, 10.196, 4.229], [8.559, 3.413, 8.004], [8.177, 10.06, 1.221], [0.303, 4.749, 9.404], [9.933, 0.147, 3.601], [0.53, 9.991, 5.895], [8.831, 7.931, 9.884], [4.941, 9.028, 6.88], [0.079, 2.072, 8.391], [2.305, 2.964, 9.133], [8.174, 5.463, 9.666], [0.613, 1.701, 1.613], [7.263, 2.476, 5.809], [7.316, 1.562, 2.649], [7.717, 9.078, 3.456], [2.843, 5.508, 8.466], [9.434, 1.244, 10.418], [5.826, 4.796, 5.645], [10.486, 2.666, 4.323], [0.163, 7.806, 2.672], [4.766, 3.078, 1.884], [0.734, 9.969, 0.217], [9.955, 5.762, 1.01], [3.779, 3.65, 6.828], [9.354, 1.04, 6.315], [0.109, 7.058, 8.149], [8.436, 6.437, 2.992], [2.323, 8.361, 7.642], [3.439, 8.827, 0.562], [9.431, 7.743, 5.287], [4.848, 2.519, 4.567], [7.048, 4.18, 3.034], [3.147, 0.149, 5.242], [1.746, 0.132, 8.542], [3.047, 5.666, 0.46], [3.214, 4.992, 3.909], [9.296, 3.327, 2.262], [2.136, 10.076, 3.141], [6.765, 6.562, 0.951], [7.173, 3.421, 0.283], [5.209, 6.603, 9.518], [4.427, 0.369, 2.385], [0.919, 4.342, 6.905], [9.913, 9.918, 8.36], [3.01, 1.204, 0.487], [5.087, 1.04, 6.974], [1.377, 6.863, 4.991], [1.667, 1.654, 6.47], [4.485, 10.375, 9.005]], "Ti": [[3.152, 6.749, 4.321], [5.33, 2.681, 6.255], [1.315, 5.912, 1.569], [6.975, 7.144, 9.282], [4.347, 10.499, 0.186], [6.471, 10.277, 2.491], [0.726, 3.307, 2.705], [9.929, 6.398, 9.832], [6.899, 7.461, 2.921], [10.156, 6.757, 3.986]], "Zr": [[8.393, 10.09, 9.769], [1.588, 8.897, 1.688], [1.688, 6.398, 6.981], [0.908, 8.798, 9.017], [8.466, 3.309, 4.331], [1.222, 0.849, 4.55], [4.745, 5.426, 7.617], [5.037, 4.308, 3.671], [9.236, 1.1, 1.869], [4.51, 7.001, 0.986], [3.305, 10.207, 7.157], [1.03, 1.45, 10.143], [9.039, 9.711, 5.22], [8.112, 5.038, 1.405]]}}, "structure_relaxed_by_dft": {"cubic_cell_side_angstrom": 10.562, "positions_angstrom": {"Al": [[3.49, 1.855, 2.104], [5.854, 8.808, 5.375], [0.267, 0.644, 7.289], [3.916, 10.02, 3.843], [8.112, 1.841, 7.218], [2.198, 3.11, 7.301], [6.287, 2.334, 1.343], [6.103, 10.176, 7.733], [2.147, 4.571, 9.865], [7.329, 3.938, 9.158], [10.278, 3.759, 8.084], [7.216, 5.915, 5.813]], "O": [[7.358, 0.799, 8.406], [6.605, 7.26, 4.85], [7.278, 9.633, 6.286], [2.303, 2.345, 3.3], [8.662, 5.016, 5.263], [0.971, 7.328, 0.059], [2.608, 7.153, 2.372], [5.161, 6.315, 2.841], [5.764, 8.7, 1.784], [6.001, 0.752, 0.545], [1.445, 4.071, 1.041], [3.628, 6.41, 6.15], [0.588, 5.178, 3.161], [5.874, 3.839, 8.24], [6.702, 8.958, 9.031], [4.148, 8.328, 4.349], [6.849, 6.445, 7.502], [5.707, 10.19, 4.236], [8.547, 3.416, 7.994], [8.17, 10.049, 1.228], [0.3, 4.752, 9.404], [9.926, 0.147, 3.608], [0.53, 9.978, 5.905], [8.809, 7.929, 9.868], [4.933, 9.006, 6.876], [0.074, 2.079, 8.385], [2.302, 2.967, 9.123], [8.159, 5.462, 9.659], [0.624, 1.699, 1.609], [7.242, 2.477, 5.812], [7.311, 1.558, 2.645], [7.714, 9.063, 3.459], [2.843, 5.507, 8.456], [9.428, 1.234, 10.409], [5.816, 4.791, 5.625], [10.486, 2.665, 4.31], [0.161, 7.794, 2.679], [4.764, 3.072, 1.874], [0.724, 9.958, 0.221], [9.946, 5.765, 1.01], [3.774, 3.65, 6.811], [9.344, 1.056, 6.299], [0.103, 7.052, 8.149], [8.428, 6.42, 2.995], [2.319, 8.345, 7.648], [3.431, 8.823, 0.561], [9.434, 7.727, 5.295], [4.828, 2.501, 4.555], [7.047, 4.161, 3.031], [3.148, 0.159, 5.243], [1.734, 0.135, 8.528], [3.039, 5.676, 0.452], [3.207, 4.982, 3.886], [9.302, 3.331, 2.255], [2.143, 10.078, 3.142], [6.759, 6.557, 0.972], [7.168, 3.417, 0.282], [5.216, 6.583, 9.511], [4.431, 0.374, 2.383], [0.915, 4.345, 6.904], [9.892, 9.92, 8.348], [3.012, 1.205, 0.483], [5.078, 1.026, 6.963], [1.383, 6.853, 4.981], [1.656, 1.661, 6.462], [4.481, 10.367, 8.992]], "Ti": [[3.159, 6.742, 4.312], [5.312, 2.665, 6.242], [1.316, 5.918, 1.56], [6.971, 7.143, 9.256], [4.345, 10.49, 0.182], [6.48, 10.259, 2.506], [0.738, 3.31, 2.699], [9.91, 6.397, 9.825], [6.89, 7.438, 2.914], [10.145, 6.735, 3.99]], "Zr": [[8.372, 10.077, 9.764], [1.577, 8.896, 1.698], [1.687, 6.403, 6.974], [0.895, 8.79, 9.011], [8.467, 3.284, 4.33], [1.228, 0.854, 4.551], [4.742, 5.422, 7.61], [5.03, 4.291, 3.657], [9.241, 1.095, 1.866], [4.51, 7.002, 0.978], [3.297, 10.192, 7.157], [1.031, 1.451, 10.127], [9.038, 9.698, 5.232], [8.11, 5.02, 1.408]]}}, "run_times": ["melt and quench on the learned potential PET-MAD-S 1.6 (with VASP's single points, to correct its pressure), 6 runs (99 to 102 atoms): 6,722 to 14,489 s each on 4 vCPUs (AMD EPYC).", "r²SCAN+rVV10 relaxation in VASP, 6 runs (99 to 102 atoms): 497 to 6,239 s each on 16 vCPUs (AMD EPYC, Intel Xeon).", "r²SCAN response to a field in VASP, 4 runs (99 to 102 atoms): 1,372 to 2,378 s each on 16 vCPUs (AMD EPYC).", "r²SCAN+rVV10 force constants in VASP, 4 runs (99 to 102 atoms): 709 to 1,114 s each on 16 vCPUs (AMD EPYC).", "r²SCAN+rVV10 elastic constants in VASP, 6 runs (99 to 102 atoms): 879 to 1,679 s each on 16 vCPUs (AMD EPYC, Intel Xeon).", "HSE06 levels in VASP, 4 runs (99 to 102 atoms): 200 to 403 s each on 16 vCPUs (AMD EPYC, Intel Xeon).", "r²SCAN optical spectrum in VASP, 4 runs (99 to 102 atoms): 783 to 857 s each on 16 vCPUs (AMD EPYC)."]}